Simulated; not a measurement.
{"molecule": "[CuH]2", "what": "How copper monohydride dimer ionises, takes up an electron and breaks into ions, in the gas", "formula": "H2Cu2", "about": "Each species is calculated as one molecule in vacuum, in its lowest form found. Molecules are chosen to fill series, and some have never been made.", "series": ["The ions of the dimer of CuX, in the gas", "Ions by the loss of a monomer from the dimer of CuX, in the gas"], "method": {"program": "PySCF 2.15.1, with density fitting. Our own code converges most of its orbitals, by direct minimisation, moves the atoms, and does some of its sums in a faster order.", "structures": "Relaxed in ωB97X-D3(BJ) and def2-TZVP (def2-SVP on C and H past 12 atoms), with core potentials beyond Kr, and with diffuse s and p functions for an anion. Differences of its forces gave the harmonic vibrations. Hirshfeld's charges and spins rest on spherical, spin-restricted Hartree–Fock atoms in their ground configurations, with fractional fillings.", "search": "A neutral's shapes, conformers and spins were searched with the learned potential OrbMol-v2, and then with DFT. Each ion was relaxed in its likely spins, first in def2-SVP, from the neutral's structure, from forms that the potential proposed and, with up to 8 atoms, from stretched and bent ones. It's the lowest form that any start reached, even if its bonds changed. Other isomers weren't searched for, and may lie lower.", "energies": "Differences of single points on those structures, with all electrons and scalar relativity (X2C), in x2c-TZVPPall with diffuse s, p and d functions (on H, x2c-TZVPall with a diffuse s). Each electronic state is the lowest found in ωB97X-D3(BJ), and the other methods start from it. Open shells are unrestricted, and so is a singlet where that was found to lower it. The main method is ωB97M-V, whose VV10 term is added after convergence, and B2GP-PLYP is a double hybrid. Each species has the spin that is lowest in ωB97M-V, unless all three other functionals put another lower. PBE0, and r²SCAN more so, tend to spread a hole or an extra electron too widely, which makes such ions too stable. An anion counts only if it holds its electron, in ωB97M-V and at its own structure, since the energy of one that doesn't depends on the basis.", "CCSD(T)": "On BHandHLYP's determinant of the same state, in x2c-QZVPPall with diffuse s to f functions (on H, x2c-TZVPPall with diffuse s and p). The empty orbitals are cut to the natural ones with fillings over about 10⁻⁴, and MP2 adds the rest. The valence is correlated, with the outer core of groups 1 to 12 and the filled d shell of groups 13 and 14. It isn't extrapolated to a complete basis.", "shared_terms": "Every method's value includes the same spin–orbit shift, from two-component X2C with Boettger's screening, in a split-valence basis, with 30% exact and 70% non-collinear Slater exchange, whose spin part is scaled where a transition metal's spin would otherwise change. In tests that scaling itself lowered a state by up to 0.14 eV (2% of an ionisation energy), and which states had it isn't recorded. The shift can also miss much of a degenerate level's lowering, which matters most in small radicals of heavy metals. Adiabatic values and thresholds are for 0 K, with the same unscaled zero-point energies. Vertical ones have none. An affinity is positive where the anion lies below the neutral.", "neutrals_whose_search_was_refined_in_PBE0-D3(BJ)_in_dft": ["[CuH]2", "CuH"]}, "checks_against_measurements": ["On 24 measured vertical ionisation energies of transition metals' compounds (d⁰ and d¹⁰ halides and oxides, metallocenes and two carbonyls), ωB97M-V is off by a mean of 0.22 eV (2.3%), which passes the limit of 5% that was set beforehand, as do its trends. It had no case like this one, so this counts as unchecked.", "On 23 measured adiabatic ionisation energies of transition metals' compounds (small oxides, carbonyls, Cp compounds and three monofluorides), ωB97M-V is off by a mean of 0.22 eV (2.9%), which passes the limit of 5% that was set beforehand, as do its trends. It had no case like this one, so this counts as unchecked.", "On 36 measured adiabatic electron affinities of transition metals' compounds (mostly oxides and carbonyls, with only two halides), ωB97M-V is off by a mean of 0.20 eV (9.8%), which passes the limit of 12% that was set beforehand, as do its trends. It had no case like this one, so this counts as unchecked.", "On 14 measured vertical detachment energies (two thirds of them of metal halides' closed-shell anions), ωB97M-V is off by a mean of 0.13 eV (2.7%), but that is too few to judge. It gave no value for 1 more. Its mean signed error is -2.0%, and its largest is 0.22 eV. Its differences between related molecules are 17% off, and 5 of the 5 that are clearly not zero have the right sign. The other methods' mean errors are PBE0-D3(BJ) 11.1% on 14, r²SCAN-D4 15.0% on 14, B2GP-PLYP-D3(BJ) 5.4% on 14, CCSD(T) 1.2% on 14.", "On 16 measured thresholds of dissociative ionisation (of halomethanes, three hydrides and three carbonyls), ωB97M-V is off by a mean of 0.25 eV (2.1%), which passes the limit of 3% that was set beforehand, as do its trends. It had no case like this one, so this counts as unchecked.", "Vertical affinities and the other thresholds have no check of their own."], "check_of_the_search": "120 of these molecules, of up to 25 atoms, were drawn at random and calculated again from other starts, with twice the search. Of 63 main-group ones, 59 kept their ionisation energies and adiabatic affinity within 0.05 eV (about 0.5% of an ionisation energy), and in 1 a value changed by over 0.2 eV or only one search found the ion. Of 57 with a transition metal, 54 kept their ionisation energies and adiabatic affinity within 0.05 eV (about 0.5% of an ionisation energy), and in none a value changed by over 0.2 eV or only one search found the ion.", "check_in_a_second_code": "Psi4 1.11 repeated ωB97M-V's single points for 56 small molecules drawn at random, from its own first guess and with no search for the electronic state. Of 99 adiabatic ionisation energies and affinities, 88 agree within 0.02 eV (about 0.2% of an ionisation energy, or 1% of an affinity), and 9 differ by over 0.1 eV. In 8 of those Psi4's total energies are the higher, as they would be if it stopped in a higher state. The median difference is 0.3 meV. ", "doubts": ["Some of these results are doubtful; see the notes after them."], "ionisation": {"vertical_ionisation_energy": {"eV": {"ωB97M-V": 8.27, "PBE0-D3(BJ)": 8.26, "r²SCAN-D4": 8.32, "B2GP-PLYP-D3(BJ)": 9.23, "CCSD(T)": 8.5}, "agreement": "They agree on its sign, and span 0.97 eV (12% of ωB97M-V's).", "of_which_eV": {"spin–orbit": 0.0}}, "adiabatic_ionisation_energy": {"the_ion_is": "rearranged", "eV": {"ωB97M-V": 7.8, "PBE0-D3(BJ)": 7.74, "r²SCAN-D4": 7.82, "B2GP-PLYP-D3(BJ)": 7.84, "CCSD(T)": 7.93}, "agreement": "They agree on its sign, and span 0.19 eV (2% of ωB97M-V's).", "of_which_eV": {"zero-point": -0.03, "spin–orbit": 0.0}}, "the_ion's_relaxation_from_the_neutral's_structure_in_ωB97M-V_eV": -0.45, "the_orbital_that_is_emptied_in_ωB97M-V": {"percent_on": {"H 1s": 36, "Cu 3d": 36, "Cu 4s": 26}, "rms_radius_Å": 1.5, "without_that_electron_it_is_a": "doublet"}, "notes": ["[(CuH)2]⁺ has 2 bridging ligands, where the neutral has 1.", "A spectrum is unlikely to show the adiabatic value, since that form is so unlike the neutral, and a barrier may lie between them.", "In the search's def2-SVP, the lowest form with the neutral's bonds is a doublet 0.6 eV higher, which may not be a minimum."]}, "attachment": {"vertical_electron_affinity": {"eV": {"ωB97M-V": 1.27, "PBE0-D3(BJ)": 1.38, "r²SCAN-D4": 1.55, "B2GP-PLYP-D3(BJ)": 1.32, "CCSD(T)": 1.37}, "agreement": "They agree on its sign, and span 0.28 eV (22% of ωB97M-V's).", "of_which_eV": {"spin–orbit": 0.0}}, "adiabatic_electron_affinity": {"eV": {"ωB97M-V": 1.34, "PBE0-D3(BJ)": 1.44, "r²SCAN-D4": 1.56, "B2GP-PLYP-D3(BJ)": 1.37, "CCSD(T)": 1.4}, "agreement": "They agree on its sign, and span 0.22 eV (16% of ωB97M-V's).", "of_which_eV": {"zero-point": 0.02, "spin–orbit": 0.0}}, "anion's_vertical_detachment_energy": {"eV": {"ωB97M-V": 1.42, "PBE0-D3(BJ)": 1.52, "r²SCAN-D4": 1.68, "B2GP-PLYP-D3(BJ)": 1.47, "CCSD(T)": 1.51}, "agreement": "They agree on its sign, and span 0.26 eV (18% of ωB97M-V's).", "of_which_eV": {"spin–orbit": 0.0}}, "the_ion's_relaxation_from_the_neutral's_structure_in_ωB97M-V_eV": -0.06, "the_extra_electron's_orbital_in_the_relaxed_anion_in_ωB97M-V": {"percent_on": {"Cu 4s": 71, "H 1s": 14, "beyond the free atoms' filled and partly filled shells": 11}, "rms_radius_Å": 2.3, "without_that_electron_it_is_a": "singlet"}}, "breaking": {"a_threshold_is": "The least energy that an electron has to bring, for two parts at rest in their lowest forms. An ion can appear later than that, since no barrier or rate of breaking is calculated, and attachment happens only at the molecule's resonances, which aren't calculated either. A negative threshold means that the step gives out energy. To break a bond into neutrals or an ion pair, an electron usually has to excite the molecule first, which can take several eV more than the energy given. Only the breaks that are listed were calculated, and another, such as one within a ligand or the loss of H2 or HX, may need less.", "breaks": [{"parts": [{"species": "CuH", "name": "copper monohydride", "spins": {"CuH": "singlet", "CuH⁺": "doublet", "CuH⁻": "doublet"}, "in_ωB97M-V_eV": {"adiabatic ionisation energy": 9.38, "adiabatic electron affinity": 0.32}}], "thresholds": [{"bond dissociation energy at 0 K": "[CuH]2 → CuH + CuH", "eV": {"ωB97M-V": 1.2, "PBE0-D3(BJ)": 1.25, "r²SCAN-D4": 1.45, "B2GP-PLYP-D3(BJ)": 1.36, "CCSD(T)": 1.38}, "agreement": "They agree on its sign, and span 0.25 eV (21% of ωB97M-V's).", "of_which_eV": {"zero-point": -0.12, "spin–orbit": 0.0}}, {"dissociative ionisation": "e⁻ + [CuH]2 → CuH⁺ + CuH + 2 e⁻", "eV": {"ωB97M-V": 10.58, "PBE0-D3(BJ)": 10.62, "r²SCAN-D4": 10.91, "B2GP-PLYP-D3(BJ)": 11.36, "CCSD(T)": 10.86}, "agreement": "They agree on its sign, and span 0.78 eV (7% of ωB97M-V's).", "of_which_eV": {"zero-point": -0.13, "spin–orbit": 0.0}, "dissociation_energy_of_[(CuH)2]⁺_into_these_in_ωB97M-V_eV": 2.78}, {"dissociative attachment": "e⁻ + [CuH]2 → CuH⁻ + CuH", "eV": {"ωB97M-V": 0.88, "PBE0-D3(BJ)": 0.79, "r²SCAN-D4": 0.88, "B2GP-PLYP-D3(BJ)": 1.0, "CCSD(T)": 0.98}, "agreement": "They agree on its sign, and span 0.21 eV (24% of ωB97M-V's).", "of_which_eV": {"zero-point": -0.14, "spin–orbit": 0.0}, "dissociation_energy_of_[(CuH)2]⁻_into_these_in_ωB97M-V_eV": 2.22}, {"ion pair": "e⁻ + [CuH]2 → CuH⁺ + CuH⁻ + e⁻", "eV": {"ωB97M-V": 10.26, "PBE0-D3(BJ)": 10.16, "r²SCAN-D4": 10.33, "B2GP-PLYP-D3(BJ)": 10.99, "CCSD(T)": 10.46}, "agreement": "They agree on its sign, and span 0.83 eV (8% of ωB97M-V's).", "of_which_eV": {"zero-point": -0.16, "spin–orbit": 0.0}}]}]}, "structures": [{"species": "[CuH]2", "spin": "singlet", "in_ωB97X-D3(BJ)": {"parts": [{"part": "Cu", "count": 1, "Hirshfeld_charge_e": 0.08}, {"part": "Cu", "count": 1, "distances_Å": {"Cu–Cu": 2.383}, "Hirshfeld_charge_e": 0.37}, {"part": "H", "count": 1, "distances_Å": {"Cu–H": [1.58, 1.657]}, "Hirshfeld_charge_e": -0.18}, {"part": "H", "count": 1, "distances_Å": {"Cu–H": [1.528, 3.665]}, "Hirshfeld_charge_e": -0.27}], "zero_point_energy_eV": 0.351, "harmonic_wavenumbers_cm⁻¹": "181 365 573 1186 1538 1824", "atoms_Å": "Cu 0.000 0.000 0.000; H 1.177 1.020 0.568; Cu 0.646 1.016 2.056; H -1.090 -0.941 -0.512"}}, {"species": "[(CuH)2]⁺", "spin": "doublet", "⟨S²⟩_in_ωB97M-V": 0.76, "starts_relaxed": {"by the learned potential": 14, "by DFT": 5}, "in_ωB97X-D3(BJ)": {"parts": [{"part": "Cu", "count": 1, "Hirshfeld_charge_e": 0.61, "Hirshfeld_spin": 0.29}, {"part": "Cu", "count": 1, "distances_Å": {"Cu–Cu": 2.355}, "Hirshfeld_charge_e": 0.61, "Hirshfeld_spin": 0.29}, {"part": "H", "count": 2, "distances_Å": {"Cu–H": [1.664, 1.666]}, "Hirshfeld_charge_e": -0.11, "Hirshfeld_spin": 0.2}], "zero_point_energy_eV": 0.325, "harmonic_wavenumbers_cm⁻¹": "253 433 922 953 1212 1462", "atoms_Å": "Cu 0.000 0.000 0.000; H 1.020 0.638 1.150; Cu 0.877 -0.756 2.050; H -0.151 -1.389 0.905"}}, {"species": "[(CuH)2]⁻", "spin": "doublet", "⟨S²⟩_in_ωB97M-V": 0.75, "starts_relaxed": {"by the learned potential": 14, "by DFT": 6}, "in_ωB97X-D3(BJ)": {"parts": [{"part": "Cu", "count": 1, "Hirshfeld_charge_e": -0.08, "Hirshfeld_spin": 0.09}, {"part": "Cu", "count": 1, "distances_Å": {"Cu–Cu": 2.531}, "Hirshfeld_charge_e": -0.35, "Hirshfeld_spin": 0.86}, {"part": "H", "count": 1, "distances_Å": {"Cu–H": [1.615, 1.653]}, "Hirshfeld_charge_e": -0.24, "Hirshfeld_spin": 0.05}, {"part": "H", "count": 1, "distances_Å": {"Cu–H": [1.555, 3.93]}, "Hirshfeld_charge_e": -0.33, "Hirshfeld_spin": 0.0}], "zero_point_energy_eV": 0.333, "harmonic_wavenumbers_cm⁻¹": "145 394 554 1212 1402 1671", "atoms_Å": "Cu 0.000 0.000 0.000; H 1.124 1.085 0.408; Cu 0.998 1.087 2.056; H -1.035 -1.009 -0.574"}}], "notes_on_the_results": {"doubts": ["The double hybrid lies 0.91 eV outside the other functionals' range for the vertical ionisation energy (and over 0.6 eV for 1 threshold). Either side may be wrong, as where one determinant describes a species badly."]}, "run_times": ["ωB97X-D3(BJ) relaxations of a neutral species, with its vibrations, and its single points in four functionals and with spin–orbit coupling, and its ions at that structure, its Hartree–Fock orbitals and its dipole in small fields, in PySCF, 2 runs (2 to 4 atoms): 59 to 196 s each on 4 vCPUs (AMD EPYC, Intel Xeon).", "CCSD(T) in a quadruple-zeta basis, in PySCF, 6 runs (4 atoms): 66 to 575 s each on 16 vCPUs (AMD EPYC, Intel Xeon).", "search over the ions' shapes, conformers and spins, with the learned potential OrbMol-v2 (4 atoms): 17 s on 4 vCPUs (Intel Xeon).", "ωB97X-D3(BJ) relaxations of a cation, with its vibrations, and its single points in four functionals and with spin–orbit coupling, in PySCF, 2 runs (2 to 4 atoms): 36 to 198 s each on 4 vCPUs (AMD EPYC, Intel Xeon).", "ωB97X-D3(BJ) relaxations of an anion, with its vibrations, and its single points in four functionals and with spin–orbit coupling, in PySCF, 2 runs (2 to 4 atoms): 64 to 223 s each on 4 vCPUs (AMD EPYC).", "CCSD(T) in a quadruple-zeta basis, in PySCF, 3 runs (2 atoms): 24 to 52 s each on 4 vCPUs (AMD EPYC, Intel Xeon)."]}